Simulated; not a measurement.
{"formula": "Hf3C2N", "space_group": "Immm", "property": "surface energy and work function", "of": {"face": "(0 1 0)", "termination": "Hf3C2N, with Hf3C2N at 2.30 Å beneath it as cut"}, "method": {"name": "r²SCAN on a slab", "program": "dft", "known_error": "In our r²SCAN tests, work functions were 0.2 eV too low on average and up to 0.7 (37 faces of 16 crystals), and five elements' mean surface energies within 21% of measurement; compounds' are untested."}, "notes": ["The surface stress is rough: in our test on one face of a metal, it went from 0.8 to 1.9 N/m with the mesh and the thickness.", "The cut breaks 37.7 Hf–Hf (3.24 to 3.26 Å), 12.6 Hf–C (2.30 Å) and 6.3 Hf–N (2.30 Å) bonds per nm², for the two new faces together.", "The slab is bare and stoichiometric. A learned potential (PET-OMat) chose its cut and starting positions, from which r²SCAN relaxed it. A reconstruction may have been missed, and no other thickness was tried.", "The values leave out spin–orbit coupling."], "structure": {"cell": {"a": 3.257, "b": 4.599, "c": 9.773}, "sites": [["Hf", "2a", 0, 0, 0], ["Hf", "4i", 0, 0, 0.3316], ["C", "4j", 0.5, 0, 0.167], ["N", "2d", 0.5, 0, 0.5]], "relaxed_in": "r²SCAN", "starting_structure": "a calculated one from the Alexandria database", "slab": {"atoms": 30, "thickness_A": 11.5, "surface_cell": {"a": 3.26, "b": 9.77, "gamma": 90.0}}}, "values": {"surface_energy_J_per_m2": 1.76, "work_function_eV": 3.0, "tensile_surface_stress_averaged_over_directions_N_per_m": 3.1, "outer_atoms_move_out_from_slab_middle_A": {"C": 0.0, "Hf": -0.11, "N": -0.04}}, "ground_state": {"method": "r²SCAN", "program": "dft", "energy_above_hull_meV_per_atom": 0, "magnetic_order": "none"}, "run_times": {"this_property": ["The learned potential PET-OMat, first guess at the structure, which DFT may not use (6 atoms): 7 s on 4 vCPUs (AMD EPYC).", "The learned potential PET-OMat, screening and relaxations of candidate slabs, 3 runs (at most 112 atoms): from 35 s (1 face) to 1.9 min (14 faces) on 16 vCPUs (AMD EPYC), summing to 3.3 min.", "r²SCAN relaxation in a fixed cell, 4 runs (cell with vacuum): from 30 s (36 atoms, 48 k-points, 5 steps) to 2.6 min (24 atoms, 84 k-points, 6 steps) on 16 vCPUs, summing to 6.1 min.", "r²SCAN single point, 7 runs: from 44 s (6 atoms, 2,958 k-points) to 3.7 min (48 atoms, 90 k-points, cell with vacuum) on 16 vCPUs, summing to 11 min.", "r²SCAN single point (6 atoms, 2,720 k-points): 92 s on 4 vCPUs (Intel Xeon).", "Together these used 5.6 vCPU-hours.", "These runs were for 4 cuts of its faces together."]}}